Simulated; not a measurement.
{"material": "amorphous Ti₅₅La₂₁Hf₁₄Si₁₀ oxide", "family": "optical oxide films and glasses", "design": {"base": "Ti", "second": "La", "second_percent": 21, "third": "Hf", "third_percent": 14, "fourth": "Si", "fourth_percent": 10}, "nominal_atomic_percent": {"Hf": 4.84, "La": 7.25, "O": 65.46, "Si": 3.45, "Ti": 19.0}, "method": "One cell of this glass, which learned potentials quenched from the melt and DFT then relaxed. One cell's values scatter about the glass's. Springs kept the hot anions from pairing. So fast a quench leaves more disorder than a real glass has, and the composition may really crystallise or unmix. VASP then calculated the cells in r²SCAN+rVV10 at one k-point, without spin. A cell counts as relaxed if no force is over 0.15 eV/Å. A learned potential proposes how the ions follow a strain or a field, and directions in which it slides are pinned. That can leave one cell's modulus a fifth too high. The moduli are Voigt's averages, an upper bound. Neighbours are counted within 1.32 times the cation's usual distance to its three nearest anions, and their means are over the cations. The mean bond length averages each kind of bond's median. The formation energy is from the elements' crystals and molecules, whose runs had their own cutoff and k-meshes, with no correction. The electrons' responses are plain r²SCAN's. The spectrum is of independent electrons on a finer mesh, with the empty bands raised by HSE06's shift. Tauc's line is fitted where α is 30,000 to 200,000 per cm, and no gap is given where it ends well below the cells' lowest transitions. The index is at 633 nm, from ε∞ in a finite field, with that spectrum's dispersion.", "check_against_measurements": {"summary": "Against measurements on dense films and bulk glasses of oxides and oxynitrides, this method's mean error, and its root-mean-square error in a change, were: density 1% low and 5% (45 cases); Young's modulus 18% low and 21% (29 cases); index 1% high and 3% (34 cases); dielectric constant κ 3% low and 37% (76 cases); Tauc gap 13% low and 23% (31 cases, and 1 with no value). Over amorphous materials of all sorts, they were 1% high and 2% for 50 bond lengths, and 1% high and 13% for 53 coordination numbers. No formation energy or thermal conductivity was compared.", "properties": {"density": {"bar": "met", "least_change_taken_as_resolved": "12%"}, "Young's modulus": {"bar": "missed, with an error in a change of 21% (23% among films), against a bar of 11% and 64% for predicting no change", "least_change_taken_as_resolved": "26%"}, "refractive index": {"bar": "missed, with an error in a change of 4.1% among films, against a bar of 3.5% and 19% for predicting no change", "least_change_taken_as_resolved": "7%"}, "dielectric constant κ": {"bar": "missed, with an error in a change of 37% (45% among films), against a bar of 15% and 90% for predicting no change", "least_change_taken_as_resolved": "57%"}, "Tauc gap": {"bar": "missed, with an error in a change of 23%, against a bar of 9% and 39% for predicting no change", "least_change_taken_as_resolved": "26%"}, "mean bond length": {"bar": "missed, with an error in a change of 2.7% among films, against a bar of 2% and 22% for predicting no change", "least_change_taken_as_resolved": "4%"}, "mean coordination number": {"bar": "missed, with an error in a change of 13% (15% among films), against a bar of 10% and 69% for predicting no change", "least_change_taken_as_resolved": "17%"}}}, "atoms_in_the_cell": {"Hf": 5, "La": 8, "O": 66, "Si": 3, "Ti": 19}, "density_g_per_cm3": 5.23, "youngs_modulus_gpa": 84.262, "mean_coordination": 5.914, "mean_bond_length_angstrom": 2.134, "formation_energy_ev_per_atom": -3.462, "bulk_modulus_gpa": 90.031, "shear_modulus_gpa": 31.347, "failures": [], "structure_from_the_learned_potential": {"cubic_cell_side_angstrom": 10.898, "positions_angstrom": {"Hf": [[9.112, 6.381, 5.488], [10.667, 2.397, 1.542], [9.715, 0.571, 5.571], [2.922, 8.527, 0.552], [1.555, 2.875, 6.19]], "La": [[3.404, 9.846, 8.024], [6.725, 3.711, 5.455], [5.401, 2.612, 8.972], [7.222, 1.278, 1.824], [10.233, 8.502, 8.552], [7.63, 8.01, 0.353], [9.609, 1.902, 8.922], [2.625, 4.7, 0.583]], "O": [[7.055, 6.211, 6.277], [0.953, 6.543, 1.637], [3.214, 7.577, 2.448], [5.12, 6.786, 4.475], [10.111, 9.756, 4.271], [7.944, 9.295, 8.973], [7.799, 5.252, 3.97], [4.823, 9.105, 1.379], [9.029, 6.63, 7.55], [6.014, 6.704, 1.838], [10.675, 9.993, 6.732], [3.089, 6.71, 10.6], [0.847, 3.294, 9.223], [9.199, 1.843, 0.535], [4.126, 10.616, 5.773], [9.616, 6.852, 10.312], [10.895, 4.418, 0.573], [8.176, 8.106, 4.808], [10.627, 6.19, 3.783], [5.306, 0.039, 8.909], [6.555, 9.654, 6.585], [5.105, 1.202, 0.652], [0.678, 6.283, 8.734], [7.854, 10.768, 4.402], [10.257, 10.555, 9.932], [3.3, 6.102, 7.779], [4.301, 4.418, 5.585], [7.389, 1.427, 9.185], [10.876, 7.344, 6.089], [7.185, 3.559, 1.502], [1.647, 0.709, 8.955], [3.03, 2.344, 4.811], [6.91, 10.319, 0.332], [4.911, 7.704, 6.859], [5.465, 4.127, 3.299], [4.489, 8.562, 9.812], [4.562, 4.828, 9.908], [1.58, 10.781, 4.875], [8.58, 0.515, 7.143], [3.324, 2.851, 2.085], [2.724, 0.225, 2.623], [2.673, 5.088, 3.083], [1.284, 1.442, 0.625], [9.473, 4.41, 5.672], [8.556, 6.114, 1.621], [5.198, 0.951, 3.782], [8.846, 2.24, 4.591], [6.656, 4.11, 7.743], [1.187, 4.723, 6.586], [1.587, 8.98, 9.751], [1.954, 8.452, 6.964], [10.858, 1.841, 6.717], [8.956, 4.443, 9.068], [2.455, 6.57, 5.226], [2.961, 2.482, 7.708], [8.364, 9.135, 2.28], [3.199, 2.504, 10.28], [10.678, 0.842, 2.816], [0.563, 3.042, 4.418], [9.813, 3.867, 2.81], [3.203, 10.582, 10.89], [6.158, 1.493, 6.394], [1.282, 8.531, 3.8], [6.463, 6.583, 9.274], [1.145, 9.556, 1.327], [5.776, 9.083, 4.112]], "Si": [[9.912, 3.465, 4.427], [2.091, 2.276, 9.082], [8.556, 9.372, 3.827]], "Ti": [[6.98, 5.086, 2.373], [3.411, 0.615, 4.355], [0.844, 9.028, 5.64], [1.622, 6.766, 3.374], [3.256, 1.344, 1.052], [3.773, 3.827, 3.727], [7.174, 10.682, 8.192], [6.015, 0.103, 5.301], [7.557, 5.662, 8.164], [1.475, 6.392, 7.092], [10.202, 5.633, 2.046], [1.01, 10.582, 10.503], [5.223, 10.315, 10.737], [6.246, 7.982, 5.649], [0.945, 10.351, 3.008], [10.349, 5.318, 9.777], [4.456, 6.486, 9.279], [5.014, 7.895, 2.84], [4.062, 6.204, 5.916]]}}, "structure_relaxed_by_dft": {"cubic_cell_side_angstrom": 10.877, "positions_angstrom": {"Hf": [[9.083, 6.371, 5.472], [10.655, 2.399, 1.569], [9.691, 0.569, 5.56], [2.904, 8.505, 0.564], [1.563, 2.847, 6.145]], "La": [[3.415, 9.792, 8.002], [6.701, 3.724, 5.436], [5.384, 2.585, 8.939], [7.222, 1.242, 1.807], [10.251, 8.472, 8.546], [7.603, 7.986, 0.333], [9.59, 1.899, 8.908], [2.604, 4.675, 0.566]], "O": [[7.024, 6.211, 6.275], [0.96, 6.548, 1.618], [3.205, 7.587, 2.457], [5.12, 6.77, 4.467], [10.09, 9.732, 4.272], [7.952, 9.235, 8.958], [7.784, 5.263, 3.968], [4.823, 9.087, 1.381], [9.005, 6.622, 7.538], [5.994, 6.686, 1.822], [10.668, 9.983, 6.722], [3.072, 6.695, 10.581], [0.853, 3.305, 9.215], [9.191, 1.839, 0.554], [4.131, 10.612, 5.769], [9.617, 6.82, 10.307], [0.014, 4.399, 0.588], [8.147, 8.091, 4.786], [10.604, 6.186, 3.767], [5.296, 0.026, 8.886], [6.546, 9.649, 6.585], [5.1, 1.196, 0.648], [0.688, 6.251, 8.714], [7.836, 10.751, 4.399], [10.238, 10.543, 9.907], [3.301, 6.102, 7.773], [4.266, 4.416, 5.574], [7.374, 1.411, 9.178], [10.858, 7.31, 6.082], [7.161, 3.555, 1.484], [1.637, 0.706, 8.94], [3.037, 2.338, 4.776], [6.9, 10.296, 0.3], [4.872, 7.735, 6.832], [5.463, 4.129, 3.299], [4.493, 8.54, 9.807], [4.545, 4.798, 9.904], [1.592, 10.76, 4.868], [8.564, 0.497, 7.141], [3.332, 2.85, 2.077], [2.726, 0.224, 2.612], [2.66, 5.09, 3.054], [1.275, 1.442, 0.633], [9.456, 4.41, 5.67], [8.531, 6.114, 1.618], [5.212, 0.957, 3.767], [8.809, 2.244, 4.58], [6.637, 4.11, 7.734], [1.208, 4.697, 6.551], [1.582, 8.955, 9.746], [1.935, 8.415, 6.967], [10.833, 1.84, 6.689], [8.95, 4.424, 9.05], [2.453, 6.574, 5.208], [2.959, 2.475, 7.679], [8.334, 9.143, 2.266], [3.192, 2.484, 10.258], [10.65, 0.845, 2.845], [0.558, 3.039, 4.384], [9.78, 3.883, 2.803], [3.189, 10.554, 0.003], [6.142, 1.526, 6.385], [1.263, 8.516, 3.792], [6.449, 6.566, 9.278], [1.14, 9.537, 1.332], [5.746, 9.08, 4.113]], "Si": [[9.88, 3.467, 4.416], [2.086, 2.271, 9.054], [8.536, 9.36, 3.815]], "Ti": [[6.977, 5.083, 2.359], [3.43, 0.615, 4.329], [0.845, 9.006, 5.633], [1.62, 6.753, 3.361], [3.249, 1.343, 1.043], [3.768, 3.83, 3.708], [7.179, 10.631, 8.199], [6.007, 0.123, 5.313], [7.549, 5.65, 8.165], [1.461, 6.368, 7.062], [10.188, 5.643, 2.026], [1.006, 10.562, 10.49], [5.199, 10.292, 10.718], [6.224, 7.969, 5.635], [0.939, 10.33, 3.014], [10.353, 5.286, 9.762], [4.44, 6.462, 9.282], [5.009, 7.887, 2.838], [4.053, 6.203, 5.908]]}}, "run_times": ["melt and quench on the learned potential PET-MAD-S 1.6 (with VASP's single points, to correct its pressure), 6 runs (99 to 101 atoms): 4,674 to 10,181 s each on 4 vCPUs (AMD EPYC, Intel Xeon).", "r²SCAN+rVV10 relaxation in VASP, 6 runs (99 to 101 atoms): 490 to 1,591 s each on 16 vCPUs (AMD EPYC, Intel Xeon).", "r²SCAN response to a field in VASP, 4 runs (99 to 101 atoms): 1,592 to 3,522 s each on 16 vCPUs (AMD EPYC, Intel Xeon).", "r²SCAN+rVV10 force constants in VASP, 4 runs (99 to 101 atoms): 937 to 5,832 s each on 16 vCPUs (AMD EPYC, Intel Xeon).", "r²SCAN+rVV10 elastic constants in VASP, 6 runs (99 to 101 atoms): 1,558 to 4,914 s each on 16 vCPUs (AMD EPYC).", "HSE06 levels in VASP, 4 runs (99 to 101 atoms): 293 to 477 s each on 16 vCPUs (AMD EPYC, Intel Xeon).", "r²SCAN optical spectrum in VASP, 4 runs (99 to 101 atoms): 846 to 1,413 s each on 16 vCPUs (AMD EPYC, Intel Xeon)."]}